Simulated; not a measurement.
{"formula": "RbLiV2O6", "space_group": "C2/c", "property": "orbital make-up of the electronic states", "method": {"name": "r²SCAN, with Löwdin's projections of the states", "program": "our DFT code", "known_error": "In our tests on 61 crystals, our DFT code and VASP agreed within 0.05 eV on a centre and 1 point on a share nine times in ten, but another choice of orbitals often changes a share by 10 to 60% of itself, and typically moves a centre by 0.1 eV, or by 0.3 for an early metal's d and 0.7 for a metal's p."}, "notes": ["Our DFT code projects the states on free atoms' orbitals, made orthogonal by Löwdin's method, and our own script averages over energy, so counts and shares are approximate.", "A shell's centre is the mean energy of the middle 80% of its filled states, over all its element's atoms, and its marks are the means around their 10% and 90% points. Its count includes its share of the bonds, so a formally empty shell has one too.", "What a shell has below the lowest energy that is counted, as in the 2s bands of N, O and F, is left out, so its count can be short.", "Energies are from the valence-band top, and states are counted down to −12 eV, or −17 for Rb 4p. A shell may have gaps between its marks, so its centre is a mean and needn't be a level. Weight in a distant band can pull a mark far out, and the centre too.", "The shares of the highest filled and the lowest empty state are means over any states that are degenerate with them. Those within 0.3 eV can differ, since a flatter band nearby can outweigh that state.", "The rest of the states lies in shells that aren't named, such as most elements' outer s, or in no orbital, as between the atoms. Most metals' empty p shells aren't projected on, so their neighbours' counts and shares take in part of that weight.", "These states are calculated without spin–orbit coupling, which would split Rb 4p.", "The remaining notes are on the crystal's structure and ground state.", "In a chromate or an alkali metal's vanadate, the gap in r²SCAN can be too wide, as four were by 15 to 23% in our tests."], "structure": {"cell": {"a": 10.037, "b": 11.708, "c": 5.826, "beta": 109.46}, "sites": [["Rb", "4e", 0, 0.1116, 0.25], ["Li", "4e", 0, 0.7739, 0.25], ["V", "8f", 0.1832, 0.4207, 0.1572], ["O", "8f", 0.0893, 0.306, 0.0519], ["O", "8f", 0.1466, 0.1116, 0.756], ["O", "8f", 0.151, 0.4741, 0.424]], "relaxed_in": "r²SCAN", "starting_structure": "a calculated one from the Alexandria database"}, "values": {"filled_shells": {"Rb 4p": {"electrons_per_atom": 6.0, "centre_eV": -8.37, "lower_mark_eV": -8.5, "upper_mark_eV": -8.2}, "V 3d": {"electrons_per_atom": 2.9, "centre_eV": -2.94, "lower_mark_eV": -4.0, "upper_mark_eV": -1.7}, "O 2p": {"electrons_per_atom": 4.8, "centre_eV": -1.9, "lower_mark_eV": -3.6, "upper_mark_eV": -0.3}}, "shares_within_0.3_eV_of_the_valence_band_top_percent": {"O 2p": 98, "V 3d": 1, "the rest": 2}, "shares_within_0.3_eV_of_the_conduction_band_bottom_percent": {"V 3d": 74, "O 2p": 22, "the rest": 4}, "shares_of_the_highest_filled_state_percent": {"O 2p": 99, "the rest": 1}, "shares_of_the_lowest_empty_state_percent": {"V 3d": 75, "O 2p": 19, "the rest": 6}}, "ground_state": {"method": "r²SCAN", "program": "our DFT code", "energy_above_hull_meV_per_atom": 34, "magnetic_order": "none"}, "notes_on_the_results": {"notes": ["The highest energy at which Rb 4p holds most of the states is −8.17 eV, and the next band begins 4.10 eV above that."]}, "run_times": {"this_property": ["Our DFT code, r²SCAN single point with density of states (20 atoms, 80 k-points, 640-point k-mesh for the density of states): 42 s on 16 vCPUs (Intel Xeon)."]}}